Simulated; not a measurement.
{"formula": "CaLa2Ta2N6", "space_group": "I4/mmm", "property": "Seebeck coefficient against doping and temperature", "of": {"carriers": "electrons"}, "method": {"name": "Boltzmann equation at a constant relaxation time, on HSE06's bands with spin–orbit coupling, as our own script fitted them to its levels and r²SCAN's", "program": "The DFT code and BoltzTraP2 26.3.1", "known_error": "In our tests on 16 doped crystals with gaps under 1 eV in r²SCAN, it missed 66 measured coefficients by 20 μV/K in the median, and nine in ten by under 70. Our checks add no k-points between the lines that a note describes, so a value can occasionally be off by several times what they show, above all where many bands cross near an edge, as in a supercell."}, "notes": ["Each mass is that of one parabolic band with as many electrons and the same conductivity or Seebeck coefficient. Those are of the electrons alone, and count the undoped crystal's own among them.", "While one sign of carrier conducts, the coefficient depends on how the relaxation time changes with energy, and not on its length. The second set of values has scattering in proportion to the density of states, which in doped crystals missed measurements by more, nearly always falling short, and sometimes had the wrong sign.", "Doping only moves the Fermi level in the static crystal's bands, which is crude at 10²¹ per cm³. Phonon drag and polarons are left out, and whether the crystal can be so doped or so heated isn't calculated."], "caution": "Some of these results are doubtful; see the notes after them.", "structure": {"cell": {"a": 4.051, "c": 19.847}, "sites": [["Ca", "2a", 0, 0, 0], ["La", "4e", 0, 0, 0.1781], ["Ta", "4e", 0, 0, 0.4007], ["N", "4e", 0, 0, 0.3041], ["N", "8g", 0, 0.5, 0.0839]], "relaxed_in": "r²SCAN", "starting_structure": "a calculated one, made by putting other elements into a structure from the Materials Project or the Crystallography Open Database and relaxing it with the learned potential PET-OMat"}, "values": {"net_doping_per_cm3": [1e+18, 1e+19, 1e+20, 1e+21], "seebeck_coefficient_microvolt_per_K": {"300 K": [-407, -215, -80, -29], "600 K": [-513, -319, -156, -56], "900 K": [-428, -390, -214, -79]}, "seebeck_coefficient_with_scattering_by_density_of_states_microvolt_per_K": {"300 K": [-369, -181, -12, -25], "600 K": [-444, -248, -65, -37], "900 K": [-408, -302, -118, -45]}, "seebeck_coefficient_by_axis_microvolt_per_K": {"a": {"300 K": [-408, -215, -80, -29], "600 K": [-513, -319, -156, -56], "900 K": [-427, -390, -213, -78]}, "c": {"300 K": [null, null, null, -68], "600 K": [null, null, null, -112], "900 K": [null, null, null, -137]}}, "conductivity_over_relaxation_time_1e18_per_ohm_m_s": {"300 K": [0.12, 1.2, 11, 54], "600 K": [0.11, 1.0, 9.0, 53], "900 K": [0.14, 0.86, 7.7, 52]}, "conductivity_over_relaxation_time_by_axis_1e18_per_ohm_m_s": {"a": {"300 K": [0.19, 1.8, 16, 80], "600 K": [0.16, 1.6, 14, 79], "900 K": [0.2, 1.3, 12, 77]}, "c": {"300 K": [null, null, null, 2.1], "600 K": [null, null, null, 2.2], "900 K": [null, null, null, 2.3]}}, "undoped_seebeck_coefficient_microvolt_per_K": {"600 K": -380, "900 K": -250}, "undoped_seebeck_coefficient_with_scattering_by_density_of_states_microvolt_per_K": {"600 K": -556, "900 K": -335}, "undoped_seebeck_coefficient_by_axis_microvolt_per_K": {"a": {"600 K": -379, "900 K": -249}, "c": {"600 K": null, "900 K": null}}, "undoped_conductivity_over_relaxation_time_1e18_per_ohm_m_s": {"600 K": 0.0046, "900 K": 0.092}, "undoped_conductivity_over_relaxation_time_by_axis_1e18_per_ohm_m_s": {"a": {"600 K": 0.0069, "900 K": 0.14}, "c": {"600 K": null, "900 K": null}}, "undoped_carriers_of_each_sign_per_cm3": {"600 K": 3.2e+16, "900 K": 7.6e+17}, "fermi_level_above_the_conduction_band_bottom_eV": {"300 K": [-0.06, 0.01, 0.14, 0.36], "600 K": [-0.18, -0.05, 0.1, 0.36], "900 K": [-0.31, -0.15, 0.05, 0.35]}, "conductivity_mass_in_electron_masses": {"300 K": [0.23, 0.23, 0.26, 0.52], "600 K": [0.27, 0.27, 0.31, 0.53], "900 K": [0.33, 0.33, 0.37, 0.54]}, "seebeck_mass_in_electron_masses": {"300 K": [0.51, 0.51, 0.6, 0.98], "600 K": [0.58, 0.59, 0.7, 0.95], "900 K": [0.7, 0.71, 0.78, 0.91]}, "highest_power_factor_over_relaxation_time_1e10_W_per_m_K2_s": {"300 K": 8.1, "600 K": 25, "900 K": 42}, "doping_at_that_power_factor_per_cm3": {"300 K": 3e+20, "600 K": 3e+20, "900 K": 3e+20}, "seebeck_coefficient_at_that_power_factor_microvolt_per_K": {"300 K": -60, "600 K": -109, "900 K": -138}, "with_a_coefficient_of_at_least_100_microvolt_per_K": {"highest_power_factor_over_relaxation_time_1e10_W_per_m_K2_s": {"300 K": 6.3}, "doping_at_that_power_factor_per_cm3": {"300 K": 3e+19}, "seebeck_coefficient_at_that_power_factor_microvolt_per_K": {"300 K": -145}}, "gap_of_these_bands_eV": 0.78}, "ground_state": {"method": "r²SCAN", "program": "dft", "energy_above_hull_meV_per_atom": 14, "magnetic_order": "none"}, "notes_on_the_results": {"notes": ["The bands are r²SCAN's, corrected by a fit to HSE06's own levels at 49 k-points. Near the edges the fit misses a point that is left out of it by about 1 meV, on average.", "The bands have a gap of 0.78 eV, against a gap of 0.29 eV in r²SCAN with spin–orbit coupling. HSE06 was made self-consistent on a thin k-mesh, which can widen a narrow gap by about 0.05 eV. HSE06 places f bands only roughly, so these results would be unreliable if the narrow f bands of La lay near a band edge, which this calculation doesn't tell.", "Within 0.3 eV of their bottom, the conduction bands have minima at Γ (one valley), at the zone-boundary point k = (0, 0, 1) (one valley, 0.12 eV higher) and at the zone-boundary point k = (0.5, 0.5, 0) (one valley, 0.20 eV higher). Here k is in the reciprocal axes of the conventional cell. Valleys with a barrier of under 15 meV between them count as one. Where two bands cross, the interpolation can make the crossing look like a valley.", "The sums count the calculated bands' states within 1.2 eV of the band edges, with BoltzTraP2's limit on the Fermi function's argument (fd._FD_XMAX) set to 60. For the second set, our script finds the mean squared velocity at each energy in bins of 0.005 meV, on up to eight randomly shifted k-meshes.", "BoltzTraP2 interpolated the bands from 243 k-points that symmetry leaves distinct, and misses further points near the edges by about 1 meV. The crystal's lattice planes lie up to 9.9 Å apart, so each k-point near a band edge was put on a line of 12 across the zone, at right angles to those planes. As a check, the sums were repeated with lines of half as many, and with a Fourier series that is smoother from one line to the next, each time with other random shifts. That changes the given tables of Seebeck coefficients and conductivities by 1% or less, with a coefficient's size taken as at least 86 μV/K and at most 500. The values along an axis are null wherever it conducts under 2% as well as the best, since the fit's errors of a few meV can exceed the bands' own dispersion along it.", "The undoped crystal's own electrons and holes change the coefficient by 10 μV/K or more up to 10¹⁸ per cm³ at 900 K, and the second set's often at heavier doping and lower temperature too. Those values hang on the gap, and on giving electrons and holes the same relaxation time.", "The undoped values hang on the gap, and the coefficient above all on the assumption that electrons and holes have the same relaxation time. At 600 K they hold only for a perfect crystal, since a real one's defects can outnumber so few carriers. At 300 K so few carriers cross the gap that they aren't given.", "The values without an axis are for grains of all orientations side by side. It can conduct under 5% as well along c as it does at best, so the coefficient there is of little use, and a few carriers of the other sign can set it.", "The highest power factor is sought among the dopings of 10¹⁷ to 10²¹ per cm³ that give the coefficient the carriers' own sign, and leave the Fermi level within 0.5 eV of the gap. At 300 K its coefficient is under 100 μV/K in size, so the carriers' own conduction of heat would leave a poor thermoelectric.", "The remaining notes are on the crystal's structure and ground state.", "In r²SCAN, a gap as narrow as this crystal's is often half the real one, or less."]}, "run_times": {"this_property": ["r²SCAN+SOC single point with band energies, 7 runs (11 atoms, 100 k-points): from 6 s (bands at 6 k-points) to 37 s (bands at 64 k-points) on 16 vCPUs, summing to 1.7 min.", "r²SCAN+SOC single point with band energies (11 atoms, 100 k-points, bands at 5 k-points): 34 s on 4 vCPUs (Intel Xeon).", "Gaussian-process model of a hybrid's correction to the bands, 3 runs: 1 s each on 4 vCPUs (AMD EPYC), summing to 3 s.", "HSE06+SOC single point with band energies, 2 runs (11 atoms, 25 k-points, light settings): 50 s (bands at 19 k-points) and 66 s (bands at 24 k-points) on 16 vCPUs.", "r²SCAN+SOC single point with band energies (11 atoms, 100 k-points, bands at 72 k-points): 16 s on 16 vCPUs (Intel Xeon).", "BoltzTraP2, band interpolation and Boltzmann transport, 3 runs (11 atoms, 7 bands): from 13 s (243 irreducible k-points) to 19 s (211 irreducible k-points) on 4 vCPUs (AMD EPYC), summing to 51 s.", "BoltzTraP2, band interpolation and search for valleys (11 atoms, 7 bands, 177 irreducible k-points): 9 s on 4 vCPUs (AMD EPYC).", "Together these used 68 vCPU-minutes."]}}